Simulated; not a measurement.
{"property": "core-level binding energies and their shifts (XPS)", "surface": "bare NiAl(110)", "species": "PCl3 (phosphorus trichloride), after a reaction on the surface. It is split into P (bonded to the surface's Al and Ni) and 3 × Cl (bonded to the surface's Al and Ni). Within the adsorbate 3 P–Cl bonds opened.", "structure_from": "r²SCAN+rVV10 in our DFT code relaxed it, after a search with a learned potential. That search was for the whole adsorbate and met this product on the way, so other products may lie lower, and the barrier to it wasn't calculated. In that functional it lies at -4.36 eV from the clean slab and the free adsorbate.", "series": ["Core levels of the products of the adsorption of the compounds MCl3 on bare NiAl(110), changing the central atom M", "Core levels of the products of the adsorption of PCl3 on bare silicides and aluminides, changing the compound"], "slab": "The slab was cut from the bulk crystal, with 4 atomic layers. The lowest 2 are held at the bulk's places. Here its cell has 32 Ni, 32 Al, P and 3 Cl in all, on 0.92 nm², which makes 1.08 of the added species per nm².", "definition": "A binding energy is the energy that takes one electron out of that atom's core shell, with the other electrons relaxed and the nuclei held, as in the main line of an X-ray photoelectron spectrum (XPS). It counts from the Fermi level. For a shift from a gas, the clean face's work function is added. A shift is this line less the other, so that a positive one is a higher binding energy. Its initial-state part is the change in the depth of the shell's Kohn–Sham level without a hole, and its final-state part is the rest, which is negative where the hole is better screened. Satellites, multiplets and vibrations are left out.", "method": "Plane-wave PAW DFT in VASP 6.6.1, in r²SCAN, RPBE and PBEsol, all on that one structure, with a cutoff of 450 eV, real-space projectors, Gaussian smearing of 0.15 eV, a Γ-centred 3×3 mesh, and the Coulomb kernel cut off across the vacuum. The PAW files are Ni, Al_GW, P_GW and Cl_GW. Each energy is the difference of two self-consistent total energies, with and without the hole (ΔSCF). The hole is spherical and has no spin, and the rest of the core is frozen. The runs have no spin. The electron goes to the Fermi level. Our own classical correction, for a charge and its mirror image with the calculated dipole, takes out the repulsion of the hole's periodic images. Charges are Bader's, from critic2, and count the hole's own. They're only a rough guide to a shift, since a hole makes its atom's basin swell, and the border between two atoms of one element moves easily. So a species' gain of Bader electrons overstates what the hole draws from the slab, most of all where its atom is bonded to the surface. A bond here is a distance within about 0.4 Å of the sum of two covalent radii.", "scale": "The calculation gives only differences, so each functional is made to match one measured line of each element, which no shift depends on: P 2p3/2 at 137.04 eV in PH3 gas (our estimate from the 136.87 eV of Perry et al., 1974, on a later calibration); Cl 2p3/2 at 207.39 eV in HCl gas (as given by Beach, 1985); Al 2p3/2 at 72.7 eV from the Fermi level in aluminium (as given by Preobrajenski et al., 2021); Ni 2p3/2 at 852.8 eV from the Fermi level in NiAl (as given by Hsu et al., 1988).", "known_errors": "Our lab check was on faces of metals, clean and with atoms or small molecules. r²SCAN missed 19 measured shifts of the substrate's own top atoms by 0.07 eV on average, or 20% of their mean size (RPBE by 0.06 eV and PBEsol by 0.06 eV), and by 0.1 at most, and had the right sign in 15 of the 15 of 0.2 eV or more. It missed 34 binding energies by 0.20 eV on average, or 0.05% (RPBE by 0.26 eV and PBEsol by 0.27 eV), and by 0.7 at most. In a change of those from one species or surface to another it missed by 0.29 eV, or 23% of the changes' mean size. That met our own marks. It had no case like this one, with such a species on this sort of substrate, so these values' errors may be larger. The scale of Al is set in a metallic crystal, and carries over to other materials less well. On such scales r²SCAN's binding energies of gases were off from measurements by -0.1 to +0.1 eV for Sn, -1.2 to -0.3 eV for Ti, -1.1 to -0.3 eV for Cr, +0.3 to +0.4 eV for Fe and +0.2 to +0.9 eV for Co (at most 0.3%), and no other element was tested. A distance between such a line and another element's has that error too, and shifts between like compounds should be surer. On the molecules by which we chose the PAW files, r²SCAN's shifts differed on average from those of all-electron PySCF, whose whole core relaxes, by 0.25 eV for P (7%; 6 molecules; 0.10 eV in the final-state part alone), 0.09 eV for Cl (3%; 7 molecules; 0.03 eV in the final-state part alone), 0.15 eV for Al (6%; 6 molecules; 0.09 eV in the final-state part alone) and 0.08 eV for Ni (8%; 3 molecules; 0.23 eV in the final-state part alone). In tests on Al, Cu or Ru, a line moved by 0.02 eV on average and 0.07 at most with the holes twice as far apart, at the same coverage (6 holes, in PBEsol); by 0.01 eV on average and 0.02 at most with a finer k-mesh (6 holes, in PBEsol); by 0.04 eV on average and 0.14 at most with a cutoff of 600 eV and exact projectors (6 holes, in r²SCAN). At the top of a tall species the holes' distance moved one by 0.11 eV. No thicker slab of a metal was tested. No shift of a surface species from a free molecule was checked against measurements, and such a one also has the error of the face's vacuum level. The lines are for this coverage, and include the field of the species in the other cells. In three PBEsol tests outside metals, a quarter of the coverage moved a line by 0.14 to 0.37 eV, or 14 to 27% of the species' change to the vacuum level. A line also depends on its structure: bonds 0.02 Å shorter moved one molecule's Hf 4f by 0.22 eV.", "not_calculated": "The lines of 1 further sort of atom in or beside the species.", "substrate": {"about": "Its own lines are of a hole in a supercell of 128 atoms of the bulk crystal, at the slab's calculated lattice. The scales' crystals have lattices of their own, so even a pure metal's line can differ a little from the one that sets its scale.", "binding_energy_eV": {"Ni 2p3/2": {"r²SCAN": 852.87, "RPBE": 852.87, "PBEsol": 852.87}, "Al 2p3/2": {"r²SCAN": 72.42, "RPBE": 72.48, "PBEsol": 72.46}}, "clean_face's_work_function_eV": {"r²SCAN": 4.83, "RPBE": 4.62, "PBEsol": 4.81}, "work_function_with_the_species_in_r²SCAN_eV": 5.02}, "lines": [{"line": "P 2p3/2", "atom": "P1", "which_is": "P, bonded to 2 Ni and 2 Al of the surface", "atoms_like_it_with_itself": 1, "bond_lengths_ang": {"surface Ni": [2.23, 2.25], "surface Al": [2.42, 2.48]}, "height_over_the_clean_face's_outermost_heavy_atom_ang": 1.5, "binding_energy_eV": {"r²SCAN": 127.85, "RPBE": 127.98, "PBEsol": 128.13}, "shifts": [{"from": "free PCl3's P bonded to 3 Cl", "eV": {"r²SCAN": -7.18, "RPBE": -7.04, "PBEsol": -6.79}, "initial-state_part_in_r²SCAN_eV": -3.26, "final-state_part_in_r²SCAN_eV": -3.92}], "in_r²SCAN": {"bader_charge_without_and_with_the_hole_e": [-0.98, -1.06], "species'_gain_of_bader_electrons_with_the_hole": 1.09, "correction_for_the_hole's_images_already_included_eV": 0.0}}, {"line": "Cl 2p3/2", "atom": "Cl2", "which_is": "Cl, bonded to Al and 2 Ni of the surface", "atoms_like_it_with_itself": 1, "bond_lengths_ang": {"surface Al": [2.33], "surface Ni": [2.34, 2.52]}, "height_over_the_clean_face's_outermost_heavy_atom_ang": 1.7, "binding_energy_eV": {"r²SCAN": 198.94, "RPBE": 198.97, "PBEsol": 199.02}, "shifts": [{"from": "free PCl3's Cl bonded to P", "eV": {"r²SCAN": -2.63, "RPBE": -2.71, "PBEsol": -2.55}, "initial-state_part_in_r²SCAN_eV": 0.27, "final-state_part_in_r²SCAN_eV": -2.9}], "in_r²SCAN": {"bader_charge_without_and_with_the_hole_e": [-0.68, -0.12], "species'_gain_of_bader_electrons_with_the_hole": 0.54, "correction_for_the_hole's_images_already_included_eV": -0.01}}, {"line": "Cl 2p3/2", "atom": "Cl3", "which_is": "Cl, bonded to Ni and 2 Al of the surface", "atoms_like_it_with_itself": 1, "bond_lengths_ang": {"surface Ni": [2.42], "surface Al": [2.45, 2.46]}, "height_over_the_clean_face's_outermost_heavy_atom_ang": 1.8, "binding_energy_eV": {"r²SCAN": 198.84, "RPBE": 198.86, "PBEsol": 198.89}, "shifts": [{"from": "free PCl3's Cl bonded to P", "eV": {"r²SCAN": -2.72, "RPBE": -2.82, "PBEsol": -2.68}, "initial-state_part_in_r²SCAN_eV": 0.14, "final-state_part_in_r²SCAN_eV": -2.86}], "in_r²SCAN": {"bader_charge_without_and_with_the_hole_e": [-0.77, -0.14], "species'_gain_of_bader_electrons_with_the_hole": 0.44, "correction_for_the_hole's_images_already_included_eV": -0.01}}, {"line": "Cl 2p3/2", "atom": "Cl4", "which_is": "Cl, bonded to Al and Ni of the surface", "atoms_like_it_with_itself": 1, "bond_lengths_ang": {"surface Al": [2.28], "surface Ni": [2.42]}, "height_over_the_clean_face's_outermost_heavy_atom_ang": 1.9, "binding_energy_eV": {"r²SCAN": 198.46, "RPBE": 198.5, "PBEsol": 198.54}, "shifts": [{"from": "free PCl3's Cl bonded to P", "eV": {"r²SCAN": -3.11, "RPBE": -3.17, "PBEsol": -3.03}, "initial-state_part_in_r²SCAN_eV": -0.36, "final-state_part_in_r²SCAN_eV": -2.75}], "in_r²SCAN": {"bader_charge_without_and_with_the_hole_e": [-0.73, -0.11], "species'_gain_of_bader_electrons_with_the_hole": 0.46, "correction_for_the_hole's_images_already_included_eV": -0.01}}, {"line": "Al 2p3/2", "atom": "Al5", "which_is": "surface Al bonded to 6 Ni and 3 Al, and to Cl and P of the species", "atoms_like_it_with_itself": 1, "bond_lengths_ang": {"Ni": [2.45, 2.46, 2.53, 2.53, 2.55, 2.59], "Al": [2.87, 2.88, 2.91], "species Cl": [2.33], "species P": [2.48]}, "height_over_the_clean_face's_outermost_heavy_atom_ang": 0.0, "binding_energy_eV": {"r²SCAN": 73.16, "RPBE": 73.16, "PBEsol": 73.13}, "shifts": [{"from": "the substrate's own line", "eV": {"r²SCAN": 0.73, "RPBE": 0.68, "PBEsol": 0.67}, "initial-state_part_in_r²SCAN_eV": 0.7, "final-state_part_in_r²SCAN_eV": 0.03}], "in_r²SCAN": {"bader_charge_without_and_with_the_hole_e": [1.92, 0.48], "correction_for_the_hole's_images_already_included_eV": 0.0}}, {"line": "Ni 2p3/2", "atom": "Ni6", "which_is": "surface Ni bonded to 6 Al and 4 Ni, and to Cl of the species", "atoms_like_it_with_itself": 4, "bond_lengths_ang": {"Al": [2.41, 2.43, 2.43, 2.5, 2.53, 2.53], "Ni": [2.76, 2.8, 2.84, 2.99], "species Cl": [2.42]}, "height_over_the_clean_face's_outermost_heavy_atom_ang": -0.1, "binding_energy_eV": {"r²SCAN": 852.5, "RPBE": 852.5, "PBEsol": 852.5}, "shifts": [{"from": "the substrate's own line", "eV": {"r²SCAN": -0.37, "RPBE": -0.37, "PBEsol": -0.37}, "initial-state_part_in_r²SCAN_eV": -0.3, "final-state_part_in_r²SCAN_eV": -0.07}], "in_r²SCAN": {"bader_charge_without_and_with_the_hole_e": [-1.36, -0.61], "range_of_the_like_atoms'_initial-state_shifts_from_this_one_eV": [-0.09, 0.05], "correction_for_the_hole's_images_already_included_eV": 0.0}}, {"line": "Ni 2p3/2", "atom": "Ni7", "which_is": "surface Ni bonded to 6 Al and 3 Ni, and to P of the species", "atoms_like_it_with_itself": 2, "bond_lengths_ang": {"Al": [2.38, 2.41, 2.45, 2.46, 2.47, 2.56], "Ni": [2.75, 2.81, 2.81], "species P": [2.23]}, "height_over_the_clean_face's_outermost_heavy_atom_ang": -0.2, "binding_energy_eV": {"r²SCAN": 852.83, "RPBE": 852.82, "PBEsol": 852.82}, "shifts": [{"from": "the substrate's own line", "eV": {"r²SCAN": -0.05, "RPBE": -0.05, "PBEsol": -0.05}, "initial-state_part_in_r²SCAN_eV": -0.09, "final-state_part_in_r²SCAN_eV": 0.04}], "in_r²SCAN": {"bader_charge_without_and_with_the_hole_e": [-1.56, -0.83], "correction_for_the_hole's_images_already_included_eV": 0.0}}, {"line": "Al 2p3/2", "atom": "Al8", "which_is": "surface Al bonded to 6 Ni and 4 Al, and to Cl of the species", "atoms_like_it_with_itself": 3, "bond_lengths_ang": {"Ni": [2.43, 2.47, 2.48, 2.51, 2.55, 2.58], "Al": [2.81, 2.9, 2.91, 2.96], "species Cl": [2.46]}, "height_over_the_clean_face's_outermost_heavy_atom_ang": 0.0, "binding_energy_eV": {"r²SCAN": 72.8, "RPBE": 72.83, "PBEsol": 72.83}, "shifts": [{"from": "the substrate's own line", "eV": {"r²SCAN": 0.38, "RPBE": 0.35, "PBEsol": 0.37}, "initial-state_part_in_r²SCAN_eV": 0.57, "final-state_part_in_r²SCAN_eV": -0.19}], "in_r²SCAN": {"bader_charge_without_and_with_the_hole_e": [1.74, 0.25], "range_of_the_like_atoms'_initial-state_shifts_from_this_one_eV": [-0.06, 0.08], "correction_for_the_hole's_images_already_included_eV": 0.0}}], "agreement_of_the_functionals": {"shifts_whose_sign_they_agree_on": 7, "shifts_whose_sign_they_disagree_on": 0, "other_shifts_within_0.1_eV_of_zero_in_one_or_more": 1, "their_mean_span": "0.12 eV, or 5% of the shifts' mean size"}, "clean_face's_top_atoms'_binding_energies_in_r²SCAN_eV": ["Al bonded to 6 Ni and 4 Al, 0.0 Å deep: 72.25", "Ni bonded to 6 Al and 4 Ni, 0.2 Å deep: 852.50", "Al bonded to 8 Ni and 6 Al, 2.1 Å deep: 72.27", "Ni bonded to 8 Al and 6 Ni, 2.1 Å deep: 852.83"], "structure": {"about": "In Å, with z along the outward normal. The atoms with lines are numbered, and the rest of the species and the slab's nearest atoms follow.", "cell_ang": [[11.43, 0.0, 0.0], [-5.715, 8.082, 0.0], [0.0, 0.0, 19.0]], "atoms": ["P1 0.00 0.00 0.00", "Cl2 -0.05 -3.63 0.21", "Cl3 1.45 -6.92 0.33", "Cl4 -3.60 -3.07 0.42", "Al5 0.07 -2.01 -1.45", "Ni6 -4.28 -4.17 -1.63", "Ni7 -1.48 -0.11 -1.66", "Al8 2.91 -6.12 -1.49", "Ni 1.60 -0.10 -1.58", "Al -2.83 -2.10 -1.49", "Ni -1.29 -4.21 -1.70", "Al -2.84 -0.09 -3.62", "Al -5.67 -4.14 -3.59", "Ni 1.43 -8.22 -1.71", "Al 0.01 1.95 -1.44", "Al -2.82 -4.12 -3.57", "Ni 4.31 -4.14 -1.72", "Al 0.05 -0.08 -3.57", "Al 0.02 -6.24 -1.54", "Ni 1.49 -4.11 -1.73", "Al -2.79 -6.17 -1.54", "Ni 1.46 -6.14 -3.54", "Ni -1.36 -2.12 -3.53", "Ni 1.45 -2.11 -3.57", "Al -5.76 -2.12 -1.55", "Ni 4.34 -6.17 -3.60", "Ni -4.26 -6.13 -3.57", "Ni -4.24 -2.12 -3.53", "Al 2.95 -2.12 -1.51", "Al 2.89 -4.14 -3.62", "Al 0.05 -4.13 -3.64"]}, "run_times": ["the ground state of a slab in VASP, in PBEsol and then RPBE and then r²SCAN (68 atoms): 829 s on 16 vCPUs (AMD EPYC).", "a core hole of a slab in VASP, in PBEsol and then RPBE and then r²SCAN, 8 runs (68 atoms): 580 to 1,101 s each on 16 vCPUs (AMD EPYC, Intel Xeon)."]}